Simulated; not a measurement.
{"material": "amorphous SiO₂/largely crystalline HfO₂ with an oxide layer of 50% Ba and 50% Y, at 3.6×10¹⁴ cations/cm²", "family": "thinner and thicker dipole layers between amorphous silica and largely crystalline hafnia", "design": {"dopant": "Y", "codopant": "Ba", "share": 50, "cations": 4}, "added_cations_1e14_per_cm2": {"Ba": 1.81, "Y": 1.81}, "method": "Learned potentials made this structure. NEP89 quenched the two films, and PET-MAD relaxed them, and then, with every mass set to 25 u, melted the middle of the stack at 5000 K, held it at 3200 K for 4.5 ps, cooled it to 1400 K in 9 ps and then to 100 K, and relaxed it. r²SCAN at 500 eV (PAW, Γ point, dipole correction) then relaxed it for up to 12 steps, towards 0.12 eV/Å. Atoms tagged 0 stayed where the potentials put them, and those tagged 2 moved as one body. The undoped stacks' and crystalline oxides' values were calculated beforehand in the DFT code, with the same PAW files. A threshold shift is the vacuum step of a blank, which is the same stack with a layer of HfO₂, less this stack's. The blank's layer has as many cations as this one. What HSE06 adds to the blank is taken from a blank with eight. No cell was tested for whether bonds still join the silica to the hafnia.", "check_against_measurements": "At this dose the method failed its check. With La, Al and Y, mean shifts from the blank were 0.165 V off, where predicting no shift gives 0.166, though the three came out in the measured order. From the stack with no layer, which wasn't the check's zero, they were 0.05 V off. The measured values were interpolated or scaled from other doses, and the other elements and quantities are unchecked at this one. No measured shift was compared for Ba. Measured with Y alone, in other stacks: −0.14 V for 0.1 nm of its oxide, and −0.22 V for 0.7 nm (Zheng et al., IEEE Transactions on Electron Devices, 2022).", "limits": "There is no silicon channel, gate metal or fixed charge, and the layer was put at the interface by hand. The potentials have no explicit long-range electrostatics. PET-MAD's energies favour large dipoles more than r²SCAN's do, so it probably exaggerates differences between layers. The slab's free faces can set its gap. The melt's height is fixed by an assumed volume for each oxide, which the added thickness mostly repeats.", "note": "This is one small glass. Its step scatters from glass to glass by 0.6 to 1.2 V, depending on the layer, so only the mean of many is a prediction. A state's shares are as the DFT code divides it among the atoms, and another division would give other shares.", "zero_of_the_shifts": "The blank only adds HfO₂ to HfO₂, which should shift nothing, yet its vacuum step lies 0.21 ± 0.05 V from that of the stack with no layer, for an unknown cause. So the zero of these shifts is unsure by about that much, and those from the blank were mostly more negative than the measured ones.", "threshold_shift_of_all_cells_V": {"mean": -0.535, "standard_error": 0.074, "cells": 128, "mean_from_the_stack_with_no_layer": -0.322}, "r2SCAN": {"vacuum_step_hafnia_less_silica_eV": -2.042, "slab_gap_eV": 3.257, "highest_filled_state_shares": {"Si": 0.02, "O": 0.95, "Hf": 0.01, "Y": 0.02, "Ba": 0.0}, "lowest_empty_state_shares": {"Si": 0.0, "O": 0.39, "Hf": 0.61, "Y": 0.0, "Ba": 0.0}, "threshold_shift_V": 0.386, "largest_force_left_eV_per_angstrom": 1.229, "dopants": {"Ba": {"effective_coordination_number": 6.2, "oxygen_bond_angstrom": 2.848, "share_of_its_oxygens_on_Si": 0.77, "share_of_its_oxygens_on_Hf": 0.46}, "Y": {"effective_coordination_number": 4.28, "oxygen_bond_angstrom": 2.218, "share_of_its_oxygens_on_Si": 0.78, "share_of_its_oxygens_on_Hf": 0.44}}, "Si_O_Si_bridges": 43, "oxygens_on_one_Si": 11, "O_O_bonds": 0}, "structure_from_the_learned_potentials": {"cell_angstrom": [10.5, 10.5, 28.0], "elements": "Si O O Si O O Si O O O O O O O O O O O Si Si O Si O O O O Si Si O O Si O O Si Si O Si O Si Si O O O O Si Si O O O O O O O Si Si O O O Si Si Si O O Si O O O Si O O O Si O O O O Hf O O O O Hf O O O O Hf O O O O O O Hf O Hf O O Hf O O O O Hf Hf Hf Hf Hf O Hf Hf Hf Hf O Hf Hf Hf O Hf O O O O Hf O Hf O O O O O O O O O O Hf O O Hf O Hf O O O O Y O Ba O Ba Y O", "tags": "001001101000110110010000100110111011001001111000011011011100100101110101111211211112112222121222212212221121211121221122111221112212122211222112111111111", "positions_angstrom": [[9.808, 4.388, 6.028], [6.827, 3.411, 7.822], [9.82, 6.999, 12.337], [0.954, 9.727, 6.476], [6.502, 7.398, 5.48], [4.95, 6.813, 9.913], [3.003, 4.504, 9.222], [2.878, 5.903, 8.384], [8.542, 7.501, 9.847], [0.759, 0.532, 5.49], [5.803, 4.938, 6.032], [9.678, 7.114, 7.483], [5.32, 5.796, 12.468], [3.943, 0.791, 11.478], [9.866, 4.404, 7.643], [3.077, 8.339, 9.314], [6.696, 0.159, 11.259], [4.779, 7.23, 7.317], [6.358, 0.833, 6.464], [8.224, 0.025, 11.982], [8.28, 4.0, 5.634], [10.03, 7.358, 5.92], [0.396, 3.266, 5.535], [7.738, 0.859, 7.362], [6.144, 4.537, 10.226], [0.888, 8.255, 5.794], [6.811, 3.658, 6.225], [9.863, 6.957, 10.707], [2.461, 7.684, 12.064], [4.859, 0.7, 7.18], [10.431, 4.232, 9.153], [0.642, 7.788, 10.138], [6.525, 9.442, 15.324], [3.263, 0.778, 7.614], [5.816, 3.412, 9.097], [3.531, 4.803, 10.763], [3.914, 7.117, 8.66], [10.159, 9.804, 7.498], [5.55, 1.345, 11.286], [6.037, 6.415, 6.675], [4.265, 3.652, 8.641], [9.564, 9.632, 11.818], [5.795, 1.977, 9.814], [1.536, 3.87, 9.148], [5.03, 5.53, 10.908], [0.844, 1.93, 6.34], [7.196, 6.24, 7.833], [6.655, 10.052, 5.482], [10.175, 5.834, 5.354], [1.11, 1.631, 10.975], [10.116, 5.483, 10.096], [2.39, 1.992, 6.903], [1.868, 9.827, 11.086], [2.485, 0.758, 10.68], [7.415, 8.677, 5.877], [8.939, 1.532, 11.921], [9.676, 3.059, 9.942], [2.998, 0.958, 9.18], [9.21, 0.554, 8.009], [8.287, 7.394, 8.252], [9.967, 1.658, 10.656], [6.299, 2.237, 5.619], [8.869, 8.301, 5.232], [2.091, 8.269, 10.617], [10.222, 1.77, 7.54], [9.355, 3.631, 15.504], [7.599, 9.875, 13.318], [7.934, 10.196, 14.89], [7.6, 8.695, 7.519], [9.308, 0.551, 9.614], [2.43, 9.941, 7.144], [7.944, 2.822, 15.391], [6.278, 2.627, 19.052], [9.395, 9.397, 15.096], [2.718, 8.025, 18.6], [6.249, 8.997, 22.756], [6.148, 4.074, 17.647], [2.726, 0.617, 19.133], [2.751, 9.0, 22.758], [6.788, 3.885, 14.891], [4.473, 8.048, 16.768], [9.742, 9.233, 17.279], [4.286, 2.951, 17.503], [4.496, 6.594, 20.754], [4.661, 5.422, 17.069], [2.403, 9.139, 14.74], [4.494, 2.596, 22.33], [9.747, 6.558, 22.715], [0.998, 9.319, 20.945], [2.747, 3.745, 22.768], [8.009, 5.163, 17.247], [6.245, 1.303, 22.701], [0.993, 0.022, 17.111], [2.748, 10.434, 21.225], [0.99, 1.348, 20.745], [6.25, 10.434, 21.228], [4.493, 1.344, 20.744], [0.868, 8.014, 16.835], [9.749, 10.438, 21.231], [9.749, 9.002, 22.763], [9.84, 5.379, 19.057], [4.498, 9.317, 20.939], [7.998, 1.347, 20.749], [4.499, 7.85, 22.335], [0.886, 1.339, 18.6], [7.928, 1.384, 18.602], [0.995, 2.596, 22.335], [2.858, 4.309, 16.888], [6.242, 3.745, 22.758], [1.049, 6.805, 18.554], [8.021, 6.72, 18.613], [10.009, 4.136, 17.396], [8.0, 7.85, 22.335], [6.245, 5.396, 19.144], [6.246, 5.185, 21.234], [2.746, 5.186, 21.24], [4.416, 6.831, 18.544], [3.268, 4.074, 15.022], [0.998, 7.852, 22.34], [9.746, 1.306, 22.706], [9.602, 2.572, 18.577], [1.379, 2.968, 17.516], [6.217, 7.854, 18.741], [9.748, 5.188, 21.241], [8.001, 6.596, 20.753], [2.631, 9.181, 16.697], [4.401, 0.024, 17.122], [6.232, 0.08, 19.023], [7.998, 4.07, 20.948], [8.002, 9.319, 20.943], [2.765, 5.445, 18.982], [2.748, 6.557, 22.711], [9.703, 0.096, 19.048], [2.744, 1.303, 22.696], [0.997, 4.072, 20.953], [6.251, 6.555, 22.706], [6.101, 9.271, 17.272], [1.02, 5.43, 16.957], [4.493, 4.068, 20.943], [7.996, 2.599, 22.335], [9.745, 3.747, 22.767], [4.568, 1.342, 18.641], [7.42, 2.557, 16.924], [0.994, 6.599, 20.757], [9.768, 7.891, 18.835], [5.617, 2.368, 12.507], [4.95, 3.968, 13.694], [8.075, 7.872, 16.941], [8.306, 6.375, 14.813], [8.05, 1.347, 14.764], [4.559, 8.722, 13.38], [0.519, 8.787, 13.121], [8.005, 10.483, 17.085]]}, "structure_after_r2SCAN": {"cell_angstrom": [10.5, 10.5, 28.0], "elements": "Si O O Si O O Si O O O O O O O O O O O Si Si O Si O O O O Si Si O O Si O O Si Si O Si O Si Si O O O O Si Si O O O O O O O Si Si O O O Si Si Si O O Si O O O Si O O O Si O O O O Hf O O O O Hf O O O O Hf O O O O O O Hf O Hf O O Hf O O O O Hf Hf Hf Hf Hf O Hf Hf Hf Hf O Hf Hf Hf O Hf O O O O Hf O Hf O O O O O O O O O O Hf O O Hf O Hf O O O O Y O Ba O Ba Y O", "tags": "001001101000110110010000100110111011001001111000011011011100100101110101111211211112112222121222212212221121211121221122111221112212122211222112111111111", "positions_angstrom": [[9.808, 4.388, 6.028], [6.827, 3.411, 7.822], [9.79, 6.945, 12.191], [0.954, 9.727, 6.476], [6.502, 7.398, 5.48], [4.906, 6.857, 9.962], [3.008, 4.497, 9.219], [2.878, 5.903, 8.384], [8.508, 7.461, 9.838], [0.759, 0.532, 5.49], [5.803, 4.938, 6.032], [9.678, 7.114, 7.483], [5.344, 5.804, 12.465], [3.881, 1.054, 11.521], [9.866, 4.404, 7.643], [3.017, 8.341, 9.211], [6.536, 0.347, 11.62], [4.779, 7.23, 7.317], [6.358, 0.833, 6.464], [8.137, 0.084, 12.208], [8.28, 4.0, 5.634], [10.03, 7.358, 5.92], [0.396, 3.266, 5.535], [7.738, 0.859, 7.362], [6.164, 4.603, 10.151], [0.888, 8.255, 5.794], [6.811, 3.658, 6.225], [9.889, 6.972, 10.585], [2.364, 7.474, 11.819], [4.859, 0.7, 7.18], [10.476, 4.202, 9.131], [0.506, 8.054, 10.107], [6.342, 8.5, 14.79], [3.263, 0.778, 7.614], [5.82, 3.421, 9.084], [3.549, 4.786, 10.761], [3.914, 7.117, 8.66], [10.159, 9.804, 7.498], [5.481, 1.565, 11.313], [6.037, 6.415, 6.675], [4.265, 3.652, 8.641], [9.668, 9.969, 12.081], [5.832, 1.976, 9.782], [1.57, 3.808, 9.113], [5.037, 5.519, 10.901], [0.844, 1.93, 6.34], [7.196, 6.24, 7.833], [6.655, 10.052, 5.482], [10.175, 5.834, 5.354], [1.036, 1.554, 10.954], [10.314, 5.553, 9.98], [2.39, 1.992, 6.903], [2.118, 9.8, 11.154], [2.469, 0.814, 10.697], [7.415, 8.677, 5.877], [8.744, 1.663, 11.875], [9.7, 3.08, 9.967], [3.003, 0.922, 9.187], [9.21, 0.554, 8.009], [8.287, 7.394, 8.252], [9.877, 1.637, 10.693], [6.299, 2.237, 5.619], [8.869, 8.301, 5.232], [2.04, 8.3, 10.514], [10.222, 1.77, 7.54], [9.066, 3.014, 14.719], [7.526, 9.128, 12.923], [7.747, 9.4, 14.569], [7.6, 8.695, 7.519], [9.251, 0.543, 9.614], [2.43, 9.941, 7.144], [7.74, 2.129, 14.784], [6.088, 1.633, 18.248], [9.227, 8.547, 14.667], [2.494, 7.034, 18.11], [6.004, 7.976, 22.124], [5.924, 3.161, 16.909], [2.497, -0.472, 18.378], [2.506, 7.979, 22.126], [6.32, 2.955, 14.764], [4.238, 7.191, 16.317], [9.563, 8.318, 16.755], [3.969, 2.079, 16.974], [4.251, 5.573, 20.121], [4.437, 4.518, 16.292], [2.33, 8.671, 14.466], [4.249, 1.576, 21.698], [9.502, 5.537, 22.082], [0.753, 8.298, 20.312], [2.502, 2.724, 22.135], [7.747, 4.398, 16.611], [6.0, 0.283, 22.068], [0.664, -0.812, 16.512], [2.503, 9.413, 20.592], [0.745, 0.328, 20.113], [6.005, 9.414, 20.596], [4.248, 0.323, 20.112], [0.705, 7.182, 16.33], [9.504, 9.418, 20.598], [9.504, 7.981, 22.13], [9.533, 4.404, 18.466], [4.254, 8.296, 20.306], [7.753, 0.327, 20.116], [4.254, 6.83, 21.702], [0.625, 0.459, 17.998], [7.758, 0.481, 17.972], [0.75, 1.576, 21.702], [2.479, 3.388, 16.352], [5.997, 2.724, 22.125], [0.796, 5.848, 17.954], [7.773, 5.803, 18.033], [9.597, 3.211, 16.776], [7.755, 6.83, 21.703], [5.945, 4.399, 18.49], [6.001, 4.164, 20.601], [2.501, 4.165, 20.608], [4.193, 5.841, 17.926], [2.761, 3.379, 14.462], [0.753, 6.832, 21.707], [9.501, 0.285, 22.073], [9.431, 1.675, 18.158], [1.057, 2.014, 16.84], [5.959, 6.878, 18.223], [9.503, 4.167, 20.609], [7.756, 5.576, 20.12], [2.467, 8.462, 16.398], [4.3, -0.798, 16.467], [6.056, -0.882, 18.418], [7.753, 3.05, 20.315], [7.757, 8.298, 20.31], [2.539, 4.445, 18.328], [2.503, 5.537, 22.079], [9.426, -0.863, 18.429], [2.499, 0.282, 22.063], [0.752, 3.051, 20.32], [6.006, 5.534, 22.073], [5.893, 8.304, 16.76], [0.663, 4.512, 16.404], [4.248, 3.047, 20.31], [7.751, 1.578, 21.702], [9.5, 2.727, 22.135], [4.364, 0.432, 18.007], [7.687, 1.849, 16.4], [0.749, 5.578, 20.125], [9.547, 6.918, 18.269], [5.543, 2.791, 12.305], [4.59, 3.965, 13.691], [7.793, 7.137, 16.486], [8.033, 6.15, 13.848], [7.829, 0.624, 14.108], [4.509, 8.681, 12.885], [0.497, 8.618, 13.098], [7.77, 9.727, 16.311]]}, "run_times": ["melt and quench of 2 cells with the learned potential PET-MAD, 64 runs (153 atoms): 1,870 to 5,090 s each on 4 vCPUs (AMD EPYC, Intel Xeon).", "r²SCAN relaxation, 128 runs (153 atoms): 103 to 1,250 s each on 16 vCPUs (AMD EPYC, Intel Xeon).", "HSE06 single point, 4 runs (153 atoms): 381 to 768 s each on 16 vCPUs (AMD EPYC, Intel Xeon)."]}